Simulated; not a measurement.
{"formula": "AgTe2S4", "space_group": "C2/m", "property": "Bader charges", "method": {"name": "r²SCAN+rVV10, with Bader's analysis of the density", "program": "our DFT code", "known_error": "In our tests on over 100 crystals, our DFT code's and VASP's mean charges of an element differed by 0.01 e in the median, and by about 0.3 e at most, in perchlorates, where our DFT code's match a calculation with all the electrons."}, "notes": ["Sites are numbered by element in the order of the structure's list, and are given only where an element's atoms differ by 0.05 e or more.", "A Bader charge is not an oxidation state: in a salt it's usually smaller, and in an alloy it also counts how the atoms share the space.", "Our own script averages the atoms' charges, and gives any maximum of the density on a bond between two like atoms of a non-metal or metalloid to those atoms.", "Electrons between the atoms, as in an electride, count as an atom's unless the density has a maximum there.", "The values leave out spin–orbit coupling.", "The remaining notes are on the crystal's structure and ground state.", "r²SCAN+rVV10 puts Cu's and Ag's filled d levels too high, so such a compound's gap is typically 0.6 to 1.1 eV too narrow, and can close."], "values": {"mean_charges_e": {"Ag": 0.42, "Te": 1.11, "S": -0.66}, "charges_of_unlike_sites_e": {"Te1": 1.23, "Te2": 0.78, "Te3": 1.21}, "mean_basin_volumes_Å3": {"Ag": 23.8, "Te": 22.5, "S": 28.0}}, "structure": {"cell": {"a": 14.008, "b": 7.582, "c": 7.349, "beta": 110.97}, "sites": [["Ag", "4i", 0.4378, 0, 0.7878], ["Te", "2a", 0, 0, 0], ["Te", "2c", 0, 0, 0.5], ["Te", "4e", 0.25, 0.25, 0], ["S", "4i", 0.2041, 0, 0.2188], ["S", "4i", 0.263, 0, 0.7604], ["S", "8j", 0.0453, 0.2441, 0.7782]], "relaxed_in": "r²SCAN+rVV10", "starting_structure": "a calculated one from the Alexandria database"}, "ground_state": {"method": "r²SCAN+rVV10", "program": "our DFT code", "energy_above_hull_meV_per_atom": 133, "magnetic_order": "none"}, "run_times": {"this_property": ["Our DFT code, r²SCAN+rVV10 single point with Bader charges (14 atoms, 245 k-points): 21 s on 16 vCPUs (AMD EPYC)."]}}